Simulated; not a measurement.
{"formula": "MnNi2Au", "space_group": "P4/mmm", "property": "orbital make-up of the electronic states", "method": {"name": "r²SCAN, with Löwdin's projections of the states", "program": "our DFT code", "known_error": "In our tests on 61 crystals, our DFT code and VASP agreed within 0.05 eV on a centre and 1 point on a share nine times in ten, but another choice of orbitals often changes a share by 10 to 60% of itself, and typically moves a centre by 0.1 eV, or by 0.3 for an early metal's d and 0.7 for a metal's p."}, "notes": ["Our DFT code projects the states on free atoms' orbitals, made orthogonal by Löwdin's method, and our own script averages over energy, so counts and shares are approximate.", "A shell's centre is the mean energy of the middle 80% of its filled states, over all its element's atoms, and its marks are the means around their 10% and 90% points. Its count includes its share of the bonds, so a formally empty shell has one too.", "Energies are from the Fermi level, and states are counted down to −12 eV. A shell may have gaps between its marks, so its centre is a mean and needn't be a level. Weight in a distant band can pull a mark far out, and the centre too.", "Densities of states are of both spins, and are converged to about 5%, except beside narrow peaks and in dips. Those at the Fermi level are averaged over about 0.1 eV, so beside a steep edge they take in its tail.", "The rest of the states lies in shells that aren't named, such as most elements' outer s, or in no orbital, as between the atoms. Most metals' empty p shells aren't projected on, so their neighbours' counts and shares take in part of that weight.", "These states are calculated without spin–orbit coupling, which would split Au 5d.", "The remaining notes are on the crystal's structure and ground state.", "r²SCAN can give a metal moments that are too large, or that the real one lacks, and can choose the wrong order."], "structure": {"cell": {"a": 3.79, "c": 3.633}, "sites": [["Mn", "1a", 0, 0, 0], ["Ni", "2e", 0, 0.5, 0.5], ["Au", "1c", 0.5, 0.5, 0]], "relaxed_in": "r²SCAN", "starting_structure": "a calculated one from the Alexandria database"}, "values": {"filled_shells": {"Mn 3d": {"electrons_per_atom": 5.6, "centre_eV": -2.84, "lower_mark_eV": -5.1, "upper_mark_eV": -1.2}, "Ni 3d": {"electrons_per_atom": 8.9, "centre_eV": -1.83, "lower_mark_eV": -3.8, "upper_mark_eV": -0.8}, "Au 5d": {"electrons_per_atom": 9.6, "centre_eV": -5.54, "lower_mark_eV": -6.5, "upper_mark_eV": -2.8}}, "states_at_the_fermi_level_per_eV_per_atom": 0.71, "mean_states_per_eV_per_atom_in_ranges_from_the_fermi_level": {"−1.5 to 0 eV": 1.55, "−0.3 to 0 eV": 0.57, "0 to 0.3 eV": 0.61, "0 to 1.5 eV": 0.47}, "shares_at_the_fermi_level_percent": {"Ni 3d": 76, "Au 5d": 7, "Mn 3d": 4, "the rest": 13}, "states_at_the_fermi_level_per_eV_per_atom_of_its_element": {"Mn 3d": 0.11, "Ni 3d": 1.08, "Au 5d": 0.19}}, "ground_state": {"method": "r²SCAN", "program": "our DFT code", "energy_above_hull_meV_per_atom": 43, "magnetic_order": "ferromagnetic"}, "notes_on_the_results": {"notes": ["Within 1.5 eV of the Fermi level the density of states, per eV and atom and averaged over about 0.1 eV, is highest (3.26) at −1.30 eV. It stays above half of that from −2.63 to −0.88 eV, which reaches beyond those 1.5 eV. Within 1.5 eV of the Fermi level it is lowest (0.17) at +0.50 eV."]}, "run_times": {"this_property": ["Our DFT code, r²SCAN single point with density of states (4 atoms, 810 k-points, 5,202-point k-mesh for the density of states, spin-polarised): 54 s on 4 vCPUs (AMD EPYC)."]}}